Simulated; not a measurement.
{"material": "amorphous SiO₂/largely crystalline HfO₂ with an oxide layer of Po, at 10.9×10¹⁴ cations/cm²", "family": "thinner and thicker dipole layers between amorphous silica and largely crystalline hafnia", "design": {"dopant": "Po", "codopant": null, "share": 50, "cations": 12}, "added_cations_1e14_per_cm2": {"Po": 10.88}, "method": "Learned potentials made this structure. NEP89 quenched the two films, and PET-MAD relaxed them, and then, with every mass set to 25 u, melted the middle of the stack at 5000 K, held it at 3200 K for 4.5 ps, cooled it to 1400 K in 9 ps and then to 100 K, and relaxed it. r²SCAN at 500 eV (PAW, Γ point, dipole correction) then relaxed it for up to 12 steps, towards 0.12 eV/Å. Atoms tagged 0 stayed where the potentials put them, and those tagged 2 moved as one body. The undoped stacks' and crystalline oxides' values were calculated beforehand in the DFT code, with the same PAW files. A threshold shift is the vacuum step of a blank, which is the same stack with a layer of HfO₂, less this stack's. The blank's layer has as many cations as this one. What HSE06 adds to the blank is taken from a blank with eight. No cell was tested for whether bonds still join the silica to the hafnia.", "check_against_measurements": "At this dose the method failed its check. With La, Al and Y, mean shifts from the blank were 0.37 V off, where predicting no shift gives 0.29, though the three came out in the measured order. From the stack with no layer, which wasn't the check's zero, they were 0.20 V off. The measured values were interpolated or scaled from other doses, and the other elements and quantities are unchecked at this one. No measured shift was compared for Po.", "limits": "There is no silicon channel, gate metal or fixed charge, and the layer was put at the interface by hand. The potentials have no explicit long-range electrostatics. PET-MAD's energies favour large dipoles more than r²SCAN's do, so it probably exaggerates differences between layers. The slab's free faces can set its gap. The melt's height is fixed by an assumed volume for each oxide, which the added thickness mostly repeats.", "note": "This is one small glass. Its step scatters from glass to glass by 0.6 to 1.2 V, depending on the layer, so only the mean of many is a prediction. A state's shares are as the DFT code divides it among the atoms, and another division would give other shares.", "zero_of_the_shifts": "The blank only adds HfO₂ to HfO₂, which should shift nothing, yet its vacuum step lies 0.41 ± 0.05 V from that of the stack with no layer, for an unknown cause. So the zero of these shifts is unsure by about that much, and those from the blank were mostly more negative than the measured ones.", "threshold_shift_of_all_cells_V": {"mean": -0.994, "standard_error": 0.062, "cells": 125, "mean_from_the_stack_with_no_layer": -0.578}, "r2SCAN": {"vacuum_step_hafnia_less_silica_eV": -0.821, "slab_gap_eV": 2.02, "highest_filled_state_shares": {"Si": 0.0, "O": 0.5, "Hf": 0.02, "Po": 0.47}, "lowest_empty_state_shares": {"Si": 0.01, "O": 0.51, "Hf": 0.01, "Po": 0.46}, "threshold_shift_V": 0.179, "largest_force_left_eV_per_angstrom": 0.871, "dopants": {"Po": {"effective_coordination_number": 3.85, "oxygen_bond_angstrom": 2.117, "share_of_its_oxygens_on_Si": 0.31, "share_of_its_oxygens_on_Hf": 0.54}}, "Si_O_Si_bridges": 42, "oxygens_on_one_Si": 12, "O_O_bonds": 1}, "structure_from_the_learned_potentials": {"cell_angstrom": [10.5, 10.5, 32.0], "elements": "Si Si O O Si O Si O Si Si O O O O O O Si O O Si O O Si O O O O O Si O O O O Si O O Si Si O O Si O Si Si O O Si Si O O O O O O Si O O O O O O O Si O O Si O Si Si O O Si O O O O O O Hf O Hf O O O Hf O O O O O O O Hf O O Hf O O O Hf O Hf Hf Hf Hf O Hf O Hf Hf O Hf O O O O O Hf O O Hf Hf O O Hf Hf O O O O O O O O O Hf Hf O O O Hf O Hf Hf Po O Po O Po O Po O O O O O Po O O O Po O Po O O O O Po Po Po Po O Po O O O O O O O", "tags": "010100001110000111011110010011111110011000011100010101100011100111101110222111122111211111221222111121221221211221212112212121111211122211211112111111111111111111111111111111111111", "positions_angstrom": [[4.026, 0.804, 6.38], [7.246, 4.266, 11.388], [7.85, 9.579, 5.534], [7.324, 4.954, 9.937], [6.425, 9.243, 6.292], [7.815, 1.216, 8.748], [9.622, 6.257, 6.209], [5.628, 2.714, 9.027], [4.851, 6.04, 11.573], [0.784, 2.649, 13.308], [1.607, 2.83, 11.911], [0.784, 2.546, 5.689], [5.471, 4.987, 5.74], [0.204, 5.222, 5.509], [9.85, 6.064, 7.828], [5.666, 10.492, 13.018], [6.684, 1.791, 9.806], [5.0, 6.133, 9.956], [6.724, 6.075, 7.801], [6.497, 6.206, 9.35], [10.066, 4.646, 9.922], [2.732, 2.188, 9.073], [9.76, 5.511, 11.274], [9.876, 7.841, 5.862], [8.093, 5.905, 5.7], [6.641, 2.956, 22.124], [2.8, 4.302, 5.628], [1.184, 4.244, 7.702], [3.221, 2.99, 11.894], [5.965, 0.48, 10.432], [1.648, 6.074, 9.533], [1.735, 8.009, 11.223], [0.757, 3.978, 14.244], [4.022, 3.242, 9.082], [3.778, 3.823, 10.6], [3.598, 0.368, 7.913], [8.024, 10.09, 8.657], [1.878, 6.419, 11.128], [3.629, 3.634, 13.341], [4.524, 2.376, 6.224], [1.084, 0.961, 5.992], [5.212, 10.276, 5.908], [9.383, 9.387, 6.104], [8.173, 8.177, 10.891], [8.618, 4.73, 12.132], [3.985, 1.579, 11.812], [1.238, 4.073, 6.09], [2.177, 0.593, 8.702], [4.113, 4.438, 7.881], [2.812, 8.006, 16.454], [6.049, 7.687, 5.893], [3.264, 5.985, 11.845], [2.629, 0.649, 5.511], [8.524, 9.575, 10.128], [4.899, 0.262, 11.644], [6.734, 9.429, 7.894], [9.28, 9.691, 7.709], [1.032, 0.646, 7.58], [7.234, 2.649, 11.118], [9.804, 2.142, 13.001], [1.604, 10.303, 12.509], [10.432, 10.447, 5.411], [4.257, 4.004, 6.323], [3.416, 5.748, 17.694], [5.894, 4.848, 12.13], [2.282, 9.494, 11.274], [1.716, 10.235, 9.938], [0.467, 5.274, 8.722], [3.263, 7.26, 15.05], [7.48, 3.786, 14.869], [3.89, 9.57, 11.218], [6.55, 6.152, 6.207], [5.511, 9.772, 25.778], [7.977, 8.352, 24.435], [2.961, 9.895, 25.891], [3.997, 10.36, 21.494], [1.67, 1.703, 14.336], [0.172, 1.179, 23.861], [7.924, 2.906, 20.386], [10.484, 9.923, 25.934], [9.813, 1.349, 25.581], [2.992, 8.375, 13.905], [0.229, 8.344, 23.924], [5.93, 5.978, 17.465], [9.58, 4.686, 25.448], [3.891, 4.832, 20.215], [0.695, 8.43, 20.173], [4.852, 6.862, 15.034], [9.446, 3.026, 21.795], [0.284, 4.623, 23.84], [3.072, 6.553, 25.818], [8.001, 4.5, 24.264], [5.313, 1.377, 21.892], [0.576, 3.012, 25.727], [8.446, 6.378, 25.909], [6.732, 9.957, 24.208], [5.973, 8.989, 19.765], [3.212, 2.5, 18.985], [5.402, 5.096, 23.697], [1.86, 1.15, 17.983], [5.54, 1.296, 23.972], [5.114, 8.521, 21.494], [4.216, 8.235, 25.329], [1.906, 3.008, 24.202], [10.061, 8.114, 21.917], [2.728, 8.262, 23.915], [1.617, 9.958, 24.284], [5.402, 7.41, 12.24], [4.268, 1.049, 25.582], [10.465, 1.208, 21.669], [5.274, 9.27, 16.797], [9.638, 8.028, 25.486], [0.386, 6.438, 25.79], [5.428, 8.238, 23.611], [2.806, 4.8, 23.974], [1.466, 2.693, 22.203], [5.793, 1.739, 26.589], [5.472, 4.548, 21.67], [9.238, 10.051, 21.952], [8.663, 2.958, 26.29], [6.942, 6.327, 24.391], [2.448, 3.374, 20.618], [8.051, 0.868, 24.86], [1.293, 10.001, 22.24], [4.335, 4.936, 25.483], [7.776, 10.143, 20.363], [0.96, 2.779, 17.297], [8.982, 6.579, 22.854], [3.458, 7.948, 20.558], [3.492, 3.013, 25.652], [6.53, 10.124, 22.177], [1.004, 6.55, 22.259], [8.034, 10.025, 18.318], [5.564, 6.765, 25.765], [2.746, 1.144, 24.06], [1.699, 6.462, 24.22], [10.016, 5.033, 21.943], [8.777, 3.532, 18.657], [6.024, 4.291, 26.269], [0.465, 10.472, 17.108], [6.451, 5.477, 15.446], [7.962, 4.945, 21.17], [2.297, 9.608, 20.55], [6.853, 2.806, 25.35], [2.689, 3.969, 15.172], [9.318, 7.051, 10.943], [9.659, 3.634, 16.882], [10.497, 5.401, 17.224], [7.548, 6.507, 19.869], [9.063, 1.218, 20.14], [4.129, 7.899, 18.06], [4.971, 4.004, 15.554], [7.855, 0.784, 14.609], [8.199, 8.178, 20.86], [2.394, 5.936, 14.8], [0.699, 5.703, 11.988], [6.185, 8.367, 13.818], [9.813, 7.772, 17.854], [3.471, 1.147, 16.665], [10.191, 9.797, 14.333], [8.946, 0.279, 12.996], [7.4, 5.813, 17.208], [1.791, 10.088, 14.546], [4.08, 2.989, 21.891], [7.408, 6.796, 14.358], [0.977, 4.656, 20.238], [6.25, 4.155, 19.711], [9.237, 9.393, 16.866], [0.761, 6.526, 18.883], [4.634, 4.205, 18.311], [5.113, 0.539, 17.791], [3.066, 9.868, 18.598], [6.17, 2.258, 14.677], [6.461, 1.315, 20.174], [1.358, 1.024, 20.022], [7.017, 7.597, 9.957], [7.816, 8.67, 12.41], [5.937, 6.589, 21.347], [6.369, 1.725, 16.625], [9.698, 6.336, 20.182]]}, "structure_after_r2SCAN": {"cell_angstrom": [10.5, 10.5, 32.0], "elements": "Si Si O O Si O Si O Si Si O O O O O O Si O O Si O O Si O O O O O Si O O O O Si O O Si Si O O Si O Si Si O O Si Si O O O O O O Si O O O O O O O Si O O Si O Si Si O O Si O O O O O O Hf O Hf O O O Hf O O O O O O O Hf O O Hf O O O Hf O Hf Hf Hf Hf O Hf O Hf Hf O Hf O O O O O Hf O O Hf Hf O O Hf Hf O O O O O O O O O Hf Hf O O O Hf O Hf Hf Po O Po O Po O Po O O O O O Po O O O Po O Po O O O O Po Po Po Po O Po O O O O O O O", "tags": "010100001110000111011110010011111110011000011100010101100011100111101110222111122111211111221222111121221221211221212112212121111211122211211112111111111111111111111111111111111111", "positions_angstrom": [[4.026, 0.804, 6.38], [7.298, 4.246, 11.406], [7.85, 9.579, 5.534], [7.368, 4.941, 9.952], [6.425, 9.243, 6.292], [7.815, 1.216, 8.748], [9.622, 6.257, 6.209], [5.628, 2.714, 9.027], [4.911, 6.035, 11.591], [0.97, 2.458, 13.437], [1.675, 2.742, 11.989], [0.784, 2.546, 5.689], [5.471, 4.987, 5.74], [0.204, 5.222, 5.509], [9.85, 6.064, 7.828], [5.473, 10.279, 13.088], [6.69, 1.791, 9.818], [5.043, 6.093, 9.968], [6.724, 6.075, 7.801], [6.527, 6.175, 9.354], [10.093, 4.619, 9.922], [2.734, 2.19, 9.066], [9.808, 5.487, 11.277], [9.876, 7.841, 5.862], [8.093, 5.905, 5.7], [7.076, 2.594, 22.078], [2.8, 4.302, 5.628], [1.184, 4.244, 7.702], [3.289, 2.966, 11.949], [6.041, 0.47, 10.506], [1.666, 6.051, 9.527], [1.739, 7.98, 11.19], [0.852, 3.744, 14.419], [4.022, 3.244, 9.094], [3.788, 3.796, 10.621], [3.598, 0.368, 7.913], [8.024, 10.09, 8.657], [1.918, 6.391, 11.121], [3.682, 3.644, 13.363], [4.524, 2.376, 6.224], [1.084, 0.961, 5.992], [5.212, 10.276, 5.908], [9.383, 9.387, 6.104], [8.208, 8.142, 10.879], [8.676, 4.709, 12.14], [4.064, 1.556, 11.832], [1.238, 4.073, 6.09], [2.177, 0.593, 8.702], [4.113, 4.438, 7.881], [3.118, 7.833, 16.314], [6.049, 7.687, 5.893], [3.316, 6.003, 11.827], [2.629, 0.649, 5.511], [8.539, 9.551, 10.118], [4.906, 0.186, 11.649], [6.734, 9.429, 7.894], [9.28, 9.691, 7.709], [1.032, 0.646, 7.58], [7.274, 2.644, 11.108], [9.99, 1.879, 13.245], [1.713, 10.198, 12.531], [10.432, 10.447, 5.411], [4.257, 4.004, 6.323], [3.684, 5.129, 17.409], [5.946, 4.823, 12.152], [2.309, 9.458, 11.224], [1.682, 10.234, 9.927], [0.467, 5.274, 8.722], [3.497, 7.11, 14.915], [7.546, 3.444, 14.419], [3.908, 9.549, 11.039], [6.55, 6.152, 6.207], [6.006, 9.391, 25.73], [8.472, 7.971, 24.388], [3.457, 9.514, 25.843], [4.519, 9.973, 21.478], [1.99, 1.523, 14.35], [0.65, 0.801, 23.809], [8.388, 2.551, 20.361], [10.98, 9.542, 25.886], [10.308, 0.968, 25.533], [3.303, 8.296, 13.823], [0.712, 7.979, 23.862], [6.452, 5.541, 17.314], [10.075, 4.305, 25.4], [4.281, 4.432, 19.989], [1.205, 7.995, 20.135], [5.027, 6.533, 14.847], [9.87, 2.612, 21.825], [0.796, 4.229, 23.814], [3.568, 6.172, 25.771], [8.496, 4.12, 24.216], [5.828, 0.986, 21.84], [1.072, 2.631, 25.68], [8.941, 5.997, 25.861], [7.228, 9.576, 24.16], [6.474, 8.771, 19.675], [3.57, 2.201, 18.614], [5.893, 4.725, 23.6], [2.252, 0.652, 17.916], [6.036, 0.915, 23.924], [5.716, 8.161, 21.392], [4.711, 7.854, 25.282], [2.401, 2.627, 24.154], [10.471, 7.674, 21.873], [3.224, 7.881, 23.867], [2.113, 9.577, 24.237], [5.527, 7.362, 12.255], [4.763, 0.668, 25.534], [10.95, 0.842, 21.629], [5.914, 8.938, 16.265], [10.133, 7.646, 25.438], [0.881, 6.057, 25.742], [5.944, 7.861, 23.537], [3.302, 4.419, 23.927], [1.96, 2.307, 22.151], [6.289, 1.358, 26.542], [5.893, 4.167, 21.542], [9.752, 9.652, 21.824], [9.159, 2.577, 26.242], [7.437, 5.946, 24.344], [2.861, 2.872, 20.459], [8.547, 0.487, 24.812], [1.792, 9.679, 22.19], [4.831, 4.555, 25.436], [8.274, 9.781, 20.259], [0.94, 1.997, 17.224], [9.425, 6.186, 22.941], [3.966, 7.568, 20.66], [3.988, 2.632, 25.605], [7.072, 9.788, 22.128], [1.456, 6.155, 22.238], [8.648, 9.589, 18.231], [6.06, 6.384, 25.718], [3.241, 0.763, 24.013], [2.195, 6.081, 24.173], [10.436, 4.61, 21.984], [9.399, 3.494, 18.815], [6.52, 3.91, 26.222], [1.026, 9.676, 17.11], [6.66, 5.144, 15.23], [8.354, 4.572, 21.218], [2.834, 9.198, 20.567], [7.349, 2.424, 25.302], [2.791, 4.002, 15.268], [9.372, 7.024, 10.922], [10.007, 3.344, 16.93], [11.38, 4.768, 17.039], [8.054, 6.036, 19.824], [9.571, 0.892, 20.046], [3.971, 7.157, 18.149], [5.161, 3.614, 15.546], [7.901, 0.296, 14.358], [8.529, 7.777, 20.86], [2.491, 5.871, 14.683], [0.749, 5.667, 11.994], [6.313, 8.228, 13.918], [10.078, 7.076, 17.952], [3.747, 0.518, 16.48], [10.483, 9.643, 14.462], [9.332, -0.015, 12.995], [7.732, 4.757, 16.906], [2.096, 9.954, 14.576], [4.539, 2.561, 21.653], [7.611, 6.737, 14.5], [1.409, 4.203, 20.308], [6.706, 3.728, 19.646], [9.71, 8.7, 16.853], [1.178, 6.062, 18.986], [5.106, 3.756, 18.134], [5.476, -0.173, 17.55], [3.58, 9.554, 18.648], [6.231, 1.93, 14.658], [6.967, 0.955, 20.107], [1.911, 0.771, 20.004], [7.061, 7.572, 9.933], [7.904, 8.611, 12.41], [6.335, 6.181, 21.096], [6.573, 1.448, 16.616], [10.132, 6.028, 20.414]]}, "run_times": ["melt and quench of 2 cells with the learned potential PET-MAD, 64 runs (180 atoms): 2,282 to 5,614 s each on 4 vCPUs (AMD EPYC, Intel Xeon).", "r²SCAN relaxation, 125 runs (180 atoms): 620 to 2,383 s each on 16 vCPUs (AMD EPYC, Intel Xeon).", "HSE06 single point, 4 runs (180 atoms): 995 to 1,113 s each on 16 vCPUs (AMD EPYC)."]}